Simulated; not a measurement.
{"material": "amorphous SiO₂/largely crystalline HfO₂ with an oxide layer of 50% Lu and 50% Nb, at 3.6×10¹⁴ cations/cm²", "family": "thinner and thicker dipole layers between amorphous silica and largely crystalline hafnia", "design": {"dopant": "Lu", "codopant": "Nb", "share": 50, "cations": 4}, "added_cations_1e14_per_cm2": {"Lu": 1.81, "Nb": 1.81}, "method": "Learned potentials made this structure. NEP89 quenched the two films, and PET-MAD relaxed them, and then, with every mass set to 25 u, melted the middle of the stack at 5000 K, held it at 3200 K for 4.5 ps, cooled it to 1400 K in 9 ps and then to 100 K, and relaxed it. r²SCAN at 500 eV (PAW, Γ point, dipole correction) then relaxed it for up to 12 steps, towards 0.12 eV/Å. Atoms tagged 0 stayed where the potentials put them, and those tagged 2 moved as one body. The undoped stacks' and crystalline oxides' values were calculated beforehand in the DFT code, with the same PAW files. A threshold shift is the vacuum step of a blank, which is the same stack with a layer of HfO₂, less this stack's. The blank's layer has as many cations as this one. What HSE06 adds to the blank is taken from a blank with eight. No cell was tested for whether bonds still join the silica to the hafnia.", "check_against_measurements": "At this dose the method failed its check. With La, Al and Y, mean shifts from the blank were 0.165 V off, where predicting no shift gives 0.166, though the three came out in the measured order. From the stack with no layer, which wasn't the check's zero, they were 0.05 V off. The measured values were interpolated or scaled from other doses, and the other elements and quantities are unchecked at this one. No measured shift was compared for Lu. No measured shift was compared for Nb.", "limits": "There is no silicon channel, gate metal or fixed charge, and the layer was put at the interface by hand. The potentials have no explicit long-range electrostatics. PET-MAD's energies favour large dipoles more than r²SCAN's do, so it probably exaggerates differences between layers. The slab's free faces can set its gap. The melt's height is fixed by an assumed volume for each oxide, which the added thickness mostly repeats.", "note": "This is one small glass. Its step scatters from glass to glass by 0.6 to 1.2 V, depending on the layer, so only the mean of many is a prediction. A state's shares are as the DFT code divides it among the atoms, and another division would give other shares.", "zero_of_the_shifts": "The blank only adds HfO₂ to HfO₂, which should shift nothing, yet its vacuum step lies 0.21 ± 0.05 V from that of the stack with no layer, for an unknown cause. So the zero of these shifts is unsure by about that much, and those from the blank were mostly more negative than the measured ones. This layer's mean shift is negative from the blank and positive from the stack with no layer, so the calculation doesn't show which way it moves a threshold.", "threshold_shift_of_all_cells_V": {"mean": -0.045, "standard_error": 0.076, "cells": 127, "mean_from_the_stack_with_no_layer": 0.175}, "r2SCAN": {"vacuum_step_hafnia_less_silica_eV": -3.203, "slab_gap_eV": 2.586, "highest_filled_state_shares": {"O": 0.91, "Si": 0.03, "Hf": 0.0, "Nb": 0.0, "Lu": 0.05}, "lowest_empty_state_shares": {"O": 0.46, "Si": 0.0, "Hf": 0.54, "Nb": 0.0, "Lu": 0.0}, "threshold_shift_V": 1.98, "largest_force_left_eV_per_angstrom": 0.09, "dopants": {"Lu": {"effective_coordination_number": 4.37, "oxygen_bond_angstrom": 2.172, "share_of_its_oxygens_on_Si": 0.3, "share_of_its_oxygens_on_Hf": 0.5}, "Nb": {"effective_coordination_number": 3.98, "oxygen_bond_angstrom": 1.884, "share_of_its_oxygens_on_Si": 0.3, "share_of_its_oxygens_on_Hf": 0.4}}, "Si_O_Si_bridges": 45, "oxygens_on_one_Si": 6, "O_O_bonds": 0}, "structure_from_the_learned_potentials": {"cell_angstrom": [10.5, 10.5, 28.0], "elements": "O O Si O Si O Si O O O O Si O Si O O Si O O O O O O Si O O O O Si O O O Si Si Si O O Si O O Si O Si O O Si Si O O Si O Si Si O Si Si O O O O O O O O O O O Si O O Si Si Hf O O Hf O Hf Hf O O O O O O Hf O Hf O O O O O Hf Hf O Hf Hf O O Hf Hf O O Hf Hf Hf O O Hf O Hf O O O O O O Hf Hf O O O Hf O Hf O O O O O O O O O O O O Hf O O O Hf Hf Nb O Lu O O O Nb O Lu O O O", "tags": "111000110001001010101111110011110111101001001100010100001011100110110101222222112212222211212222122111211211212111222212121211211121111121121121111111111111", "positions_angstrom": [[6.805, 2.722, 10.346], [3.454, 5.667, 9.936], [0.772, 7.301, 11.4], [10.055, 2.446, 9.022], [4.059, 4.326, 6.072], [10.076, 6.903, 7.863], [3.401, 6.547, 11.307], [7.873, 1.745, 12.413], [9.13, 8.247, 5.985], [6.52, 6.773, 7.826], [8.006, 0.011, 5.917], [4.732, 9.209, 10.922], [5.602, 4.932, 6.006], [1.937, 6.441, 5.764], [1.112, 7.575, 9.821], [5.473, 0.71, 6.654], [6.008, 5.417, 11.884], [7.048, 4.171, 8.058], [7.204, 6.73, 16.721], [9.766, 10.467, 7.77], [9.033, 0.512, 10.327], [8.074, 7.574, 9.791], [4.137, 0.128, 10.216], [3.33, 1.387, 9.558], [5.92, 5.12, 10.278], [9.845, 6.558, 11.524], [3.003, 5.303, 5.226], [2.064, 6.485, 7.389], [9.03, 0.663, 11.963], [6.398, 4.016, 12.621], [3.915, 2.942, 9.738], [4.588, 6.032, 12.308], [3.913, 1.186, 6.498], [8.411, 6.394, 10.863], [7.078, 4.16, 9.658], [3.484, 8.166, 11.164], [1.932, 6.296, 11.943], [9.46, 9.825, 6.28], [7.268, 6.436, 12.046], [7.665, 1.368, 8.111], [1.809, 9.397, 6.021], [8.434, 4.912, 10.165], [6.841, 5.403, 7.003], [6.835, 9.361, 8.03], [8.706, 9.782, 12.721], [0.841, 2.813, 9.93], [6.793, 7.977, 8.885], [0.389, 10.054, 5.496], [3.007, 0.001, 5.788], [3.948, 1.724, 13.471], [3.948, 2.685, 5.779], [3.188, 4.302, 9.112], [1.074, 7.456, 8.224], [0.328, 6.162, 5.459], [9.141, 1.09, 8.786], [9.542, 6.713, 6.337], [2.542, 2.162, 12.767], [3.537, 4.511, 7.552], [5.607, 9.426, 12.231], [5.175, 1.756, 12.381], [1.593, 4.003, 9.151], [3.166, 1.264, 7.944], [1.465, 8.93, 7.584], [0.554, 3.336, 11.444], [5.545, 8.289, 9.838], [2.218, 7.992, 5.259], [10.458, 1.173, 12.597], [6.536, 2.518, 11.953], [8.254, 5.712, 6.223], [1.787, 1.48, 10.075], [6.946, 0.243, 7.16], [0.94, 2.465, 12.768], [9.86, 8.766, 22.337], [2.857, 2.268, 20.768], [8.106, 4.672, 22.764], [8.109, 0.858, 21.249], [9.855, 2.27, 20.765], [4.608, 0.858, 21.252], [5.61, 10.167, 17.652], [7.318, 8.952, 18.292], [2.857, 7.516, 20.752], [1.109, 9.91, 22.769], [8.4, 8.229, 14.642], [8.112, 9.914, 22.77], [9.859, 4.989, 20.949], [6.359, 8.767, 22.341], [6.357, 10.243, 20.96], [1.11, 6.104, 21.232], [8.048, 6.26, 19.104], [8.753, 0.562, 18.957], [4.605, 9.914, 22.774], [4.928, 8.664, 18.814], [9.864, 7.516, 20.749], [2.859, 3.522, 22.35], [6.358, 3.525, 22.345], [8.106, 2.228, 22.721], [2.954, 4.766, 18.564], [9.857, 3.522, 22.347], [9.86, 10.243, 20.953], [3.228, 10.165, 17.758], [1.024, 3.394, 16.094], [5.915, 2.997, 18.84], [4.61, 2.226, 22.725], [6.109, 4.729, 17.777], [2.772, 1.576, 18.346], [1.109, 0.857, 21.247], [9.946, 2.204, 18.684], [9.894, 2.157, 16.655], [1.108, 7.468, 22.708], [6.29, 7.079, 18.408], [1.109, 4.666, 22.765], [0.83, 6.693, 16.686], [10.069, 4.957, 16.707], [2.474, 7.911, 16.775], [6.359, 4.99, 20.944], [8.111, 7.474, 22.703], [6.354, 2.269, 20.765], [2.86, 4.986, 20.951], [3.028, 8.123, 18.645], [8.109, 6.107, 21.23], [7.542, 0.626, 14.893], [4.61, 4.671, 22.766], [4.439, 3.926, 19.693], [2.858, 8.765, 22.34], [1.027, 0.822, 19.152], [7.945, 1.958, 16.083], [1.104, 2.223, 22.722], [4.269, 6.389, 18.854], [4.068, 3.238, 17.381], [10.302, 8.215, 17.731], [6.36, 7.519, 20.751], [4.767, 5.582, 15.403], [0.463, 9.914, 15.068], [6.414, 1.582, 17.309], [2.097, 1.661, 16.428], [7.254, 3.8, 15.67], [4.612, 7.473, 22.703], [3.72, 0.324, 14.196], [8.124, 5.098, 17.245], [2.858, 10.241, 20.956], [8.199, 3.313, 18.502], [4.7, 1.178, 19.128], [4.609, 6.105, 21.23], [9.154, 8.99, 18.99], [10.046, 8.716, 14.015], [1.368, 3.283, 18.452], [6.718, 9.392, 14.034], [1.59, 6.328, 18.937], [0.407, 7.172, 14.87], [2.169, 5.026, 16.596], [5.202, 4.012, 15.871], [0.642, 8.569, 12.373], [2.494, 10.064, 15.666], [5.454, 9.441, 15.937], [4.427, 2.864, 14.583], [0.666, 3.229, 14.183]]}, "structure_after_r2SCAN": {"cell_angstrom": [10.5, 10.5, 28.0], "elements": "O O Si O Si O Si O O O O Si O Si O O Si O O O O O O Si O O O O Si O O O Si Si Si O O Si O O Si O Si O O Si Si O O Si O Si Si O Si Si O O O O O O O O O O O Si O O Si Si Hf O O Hf O Hf Hf O O O O O O Hf O Hf O O O O O Hf Hf O Hf Hf O O Hf Hf O O Hf Hf Hf O O Hf O Hf O O O O O O Hf Hf O O O Hf O Hf O O O O O O O O O O O O Hf O O O Hf Hf Nb O Lu O O O Nb O Lu O O O", "tags": "111000110001001010101111110011110111101001001100010100001011100110110101222222112212222211212222122111211211212111222212121211211121111121121121111111111111", "positions_angstrom": [[6.806, 2.747, 10.325], [3.434, 5.669, 9.941], [0.76, 7.324, 11.399], [10.055, 2.446, 9.022], [4.059, 4.326, 6.072], [10.076, 6.903, 7.863], [3.374, 6.557, 11.298], [7.864, 1.788, 12.404], [9.13, 8.247, 5.985], [6.52, 6.773, 7.826], [8.006, 0.011, 5.917], [4.691, 9.209, 10.85], [5.602, 4.932, 6.006], [1.937, 6.441, 5.764], [1.1, 7.569, 9.824], [5.473, 0.71, 6.654], [5.992, 5.439, 11.86], [7.048, 4.171, 8.058], [7.007, 6.67, 16.538], [9.766, 10.467, 7.77], [8.992, 0.506, 10.315], [8.069, 7.6, 9.806], [4.106, 0.13, 10.185], [3.317, 1.404, 9.544], [5.92, 5.147, 10.259], [9.816, 6.612, 11.569], [3.003, 5.303, 5.226], [2.064, 6.485, 7.389], [8.99, 0.68, 11.933], [6.375, 4.038, 12.602], [3.904, 2.954, 9.742], [4.571, 6.047, 12.298], [3.913, 1.186, 6.498], [8.402, 6.42, 10.872], [7.085, 4.188, 9.649], [3.454, 8.172, 11.149], [1.915, 6.322, 11.962], [9.46, 9.825, 6.28], [7.247, 6.458, 12.051], [7.665, 1.368, 8.111], [1.809, 9.397, 6.021], [8.433, 4.94, 10.177], [6.841, 5.403, 7.003], [6.835, 9.361, 8.03], [8.642, 9.8, 12.694], [0.839, 2.838, 9.89], [6.793, 7.977, 8.885], [0.389, 10.054, 5.496], [3.007, 0.001, 5.788], [3.881, 1.762, 13.342], [3.948, 2.685, 5.779], [3.184, 4.31, 9.103], [1.074, 7.456, 8.224], [0.328, 6.162, 5.459], [9.141, 1.09, 8.786], [9.542, 6.713, 6.337], [2.488, 2.238, 12.656], [3.537, 4.511, 7.552], [5.569, 9.451, 12.15], [5.144, 1.794, 12.305], [1.588, 4.024, 9.119], [3.166, 1.264, 7.944], [1.465, 8.93, 7.584], [0.481, 3.375, 11.38], [5.508, 8.262, 9.803], [2.218, 7.992, 5.259], [10.434, 1.165, 12.544], [6.523, 2.548, 11.918], [8.254, 5.712, 6.223], [1.776, 1.506, 10.065], [6.946, 0.243, 7.16], [0.881, 2.483, 12.667], [9.622, 8.691, 22.157], [2.619, 2.194, 20.588], [7.868, 4.598, 22.583], [7.871, 0.784, 21.068], [9.617, 2.196, 20.585], [4.37, 0.784, 21.071], [5.456, 10.099, 17.53], [7.114, 8.87, 18.102], [2.619, 7.442, 20.571], [0.871, 9.836, 22.589], [8.32, 8.295, 14.664], [7.874, 9.84, 22.589], [9.621, 4.915, 20.769], [6.121, 8.693, 22.161], [6.119, 10.169, 20.779], [0.872, 6.03, 21.051], [7.836, 6.218, 18.934], [8.519, 0.488, 18.783], [4.367, 9.84, 22.594], [4.716, 8.575, 18.628], [9.626, 7.442, 20.569], [2.621, 3.447, 22.169], [6.12, 3.451, 22.164], [7.868, 2.154, 22.54], [2.727, 4.678, 18.442], [9.619, 3.448, 22.167], [9.622, 10.169, 20.773], [2.953, 10.057, 17.65], [0.841, 3.312, 15.965], [5.69, 2.952, 18.671], [4.372, 2.152, 22.545], [5.901, 4.73, 17.679], [2.551, 1.48, 18.179], [0.871, 0.783, 21.067], [9.732, 2.125, 18.507], [9.696, 2.084, 16.487], [0.87, 7.394, 22.527], [6.05, 6.978, 18.214], [0.871, 4.592, 22.585], [0.668, 6.613, 16.51], [9.883, 4.908, 16.558], [2.35, 7.766, 16.622], [6.121, 4.916, 20.763], [7.873, 7.4, 22.522], [6.116, 2.195, 20.584], [2.622, 4.912, 20.771], [2.81, 8.061, 18.488], [7.871, 6.033, 21.049], [7.269, 0.642, 14.784], [4.372, 4.596, 22.585], [4.212, 3.828, 19.58], [2.62, 8.691, 22.159], [0.789, 0.736, 18.99], [7.724, 1.96, 15.956], [0.866, 2.149, 22.542], [4.038, 6.298, 18.746], [3.893, 3.188, 17.27], [10.161, 8.141, 17.625], [6.122, 7.445, 20.57], [4.513, 5.638, 15.359], [0.413, 9.867, 15.016], [6.203, 1.53, 17.178], [1.959, 1.6, 16.264], [7.041, 3.806, 15.564], [4.374, 7.399, 22.522], [3.633, 0.357, 14.037], [7.946, 5.06, 17.079], [2.62, 10.167, 20.775], [7.989, 3.247, 18.305], [4.478, 1.082, 18.96], [4.371, 6.031, 21.05], [8.944, 8.903, 18.819], [9.955, 8.728, 13.946], [1.14, 3.187, 18.309], [6.603, 9.348, 13.953], [1.344, 6.229, 18.804], [0.254, 7.099, 14.719], [1.987, 4.933, 16.478], [4.988, 4.062, 15.771], [0.622, 8.612, 12.351], [2.483, 9.948, 15.489], [5.157, 9.398, 15.822], [4.306, 2.909, 14.463], [0.563, 3.248, 14.068]]}, "run_times": ["melt and quench of 2 cells with the learned potential PET-MAD, 64 runs (156 atoms): 2,317 to 8,830 s each on 4 vCPUs (AMD EPYC, Intel Xeon).", "r²SCAN relaxation, 128 runs (156 atoms): 82 to 700 s each on 16 vCPUs (AMD EPYC, Intel Xeon).", "HSE06 single point, 4 runs (156 atoms): 394 to 645 s each on 16 vCPUs (AMD EPYC, Intel Xeon)."]}